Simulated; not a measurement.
{"formula": "W2CrFe3", "space_group": "R-3m", "property": "orbital make-up of the electronic states", "method": {"name": "r²SCAN, with Löwdin's projections of the states", "program": "our DFT code", "known_error": "In our tests on 61 crystals, our DFT code and VASP agreed within 0.05 eV on a centre and 1 point on a share nine times in ten, but another choice of orbitals often changes a share by 10 to 60% of itself, and typically moves a centre by 0.1 eV, or by 0.3 for an early metal's d and 0.7 for a metal's p."}, "notes": ["Our DFT code projects the states on free atoms' orbitals, made orthogonal by Löwdin's method, and our own script averages over energy, so counts and shares are approximate.", "A shell's centre is the mean energy of the middle 80% of its filled states, over all its element's atoms, and its marks are the means around their 10% and 90% points. Its count includes its share of the bonds, so a formally empty shell has one too.", "Energies are from the Fermi level, and states are counted down to −12 eV, or −17 for W 5d and Cr 3d. A shell may have gaps between its marks, so its centre is a mean and needn't be a level. Weight in a distant band can pull a mark far out, and the centre too.", "Densities of states are of both spins, and are converged to about 5%, except beside narrow peaks and in dips. Those at the Fermi level are averaged over about 0.1 eV, so beside a steep edge they take in its tail.", "The rest of the states lies in shells that aren't named, such as most elements' outer s, or in no orbital, as between the atoms. Most metals' empty p shells aren't projected on, so their neighbours' counts and shares take in part of that weight.", "These states are calculated without spin–orbit coupling, which would split W 5d.", "The remaining notes are on the crystal's structure and ground state.", "r²SCAN puts the magnetic metals Cr, Fe and Co too low in energy beside many of their compounds, so one that has been made can seem unstable, most of all where that element is among its competing phases.", "r²SCAN can give a metal moments that are too large, or that the real one lacks, and can choose the wrong order."], "structure": {"cell": {"a": 4.75, "c": 11.647}, "sites": [["W", "6c", 0, 0, 0.3731], ["Cr", "3a", 0, 0, 0], ["Fe", "9d", 0.5, 0, 0.5]], "relaxed_in": "r²SCAN", "starting_structure": "a calculated one from the Alexandria database"}, "values": {"filled_shells": {"W 5d": {"electrons_per_atom": 5.0, "centre_eV": -2.82, "lower_mark_eV": -5.2, "upper_mark_eV": -0.6}, "Cr 3d": {"electrons_per_atom": 5.2, "centre_eV": -2.43, "lower_mark_eV": -4.9, "upper_mark_eV": -0.5}, "Fe 3d": {"electrons_per_atom": 6.7, "centre_eV": -2.94, "lower_mark_eV": -5.0, "upper_mark_eV": -1.0}}, "states_at_the_fermi_level_per_eV_per_atom": 1.3, "mean_states_per_eV_per_atom_in_ranges_from_the_fermi_level": {"−1.5 to 0 eV": 0.81, "−0.3 to 0 eV": 0.89, "0 to 0.3 eV": 0.96, "0 to 1.5 eV": 1.1}, "shares_at_the_fermi_level_percent": {"Fe 3d": 41, "W 5d": 34, "Cr 3d": 17, "the rest": 9}, "states_at_the_fermi_level_per_eV_per_atom_of_its_element": {"W 5d": 1.32, "Cr 3d": 1.31, "Fe 3d": 1.06}}, "ground_state": {"method": "r²SCAN", "program": "our DFT code", "energy_above_hull_meV_per_atom": 196, "magnetic_order": "antiferromagnetic"}, "notes_on_the_results": {"notes": ["Within 1.5 eV of the Fermi level the density of states, per eV and atom and averaged over about 0.1 eV, is highest (1.43) at +1.45 eV. Within 1.5 eV of the Fermi level it is lowest (0.57) at −1.15 eV."]}, "run_times": {"this_property": ["Our DFT code, r²SCAN single point with density of states (12 atoms, 9×9×9 k-mesh, 16×16×16 k-mesh for the density of states, spin-polarised): 57 s on 16 vCPUs (AMD EPYC)."]}}